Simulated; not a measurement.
{"formula": "ZnGa2Se3S", "space_group": "P1", "property": "refractive index and optical absorption", "method": {"name": "r²SCAN by independent particles, moved to HSE06's gap, without excitons, local fields, phonons or spin–orbit coupling", "program": "dft", "known_error": "In our tests on 54 crystals with direct gaps over 1.2 eV, it missed the refractive index measured below the gap by 3% on average, while Abbe numbers were about a quarter too high, and absorption near the edge was often only half the measured."}, "notes": ["The onsets share the error of HSE06's gap. In our tests on 150 semiconductors to which it gave 1 to 4 eV, HSE06 missed the measured gap by 0.3 eV on average, and was up to about 1 eV too narrow in ionic ones.", "The remaining notes are on the crystal's structure and ground state.", "The gap in r²SCAN is typically 20 to 30% too narrow, by our tests."], "caution": "Some of these results are doubtful; see the notes after them.", "structure": {"cell": {"a": 5.497, "b": 5.516, "c": 6.636, "alpha": 114.56, "beta": 113.7, "gamma": 90.62}, "sites": [["Zn", "1a", 0, 0, 0], ["Ga", "1a", 0.5117, 0.5116, 0.0023], ["Ga", "1a", 0.7547, 0.2665, 0.51], ["Se", "1a", 0.1374, 0.1189, 0.7362], ["Se", "1a", 0.3802, 0.8766, 0.2702], ["Se", "1a", 0.8995, 0.4077, 0.2699], ["S", "1a", 0.6274, 0.6269, 0.7513]], "relaxed_in": "r²SCAN", "starting_structure": "a calculated one from the Open Quantum Materials Database"}, "values": {"refractive_index_at_long_wavelengths": 2.51, "electronic_permittivity": 6.32, "refractive_index_at_589_nm": 2.68, "refractive_index_at_589_nm_by_polarisation": {"at 35° from b": 2.67, "at 18° from a": 2.69, "at 56° from c": 2.7}, "birefringence_at_long_wavelengths": 0.02, "birefringence_at_589_nm": 0.033, "abbe_number": null, "onset_of_direct_absorption_at_1_per_μm_eV": 2.74, "onset_above_band_gap_eV": 0.04, "onset_of_direct_absorption_at_10_per_μm_eV": 3.57, "direct_absorption_at_589_nm_per_μm": 0, "efficiency_of_an_ideal_solar_cell_0.5_μm_thick_by_direct_absorption_percent": 7.8}, "ground_state": {"method": "r²SCAN", "program": "dft", "energy_above_hull_meV_per_atom": 4, "magnetic_order": "none"}, "notes_on_the_results": {"notes": ["Every transition is moved up by 0.50 eV, which makes the least direct gap 2.70 eV, as in HSE06. That is also its band gap.", "The transition across r²SCAN's least direct gap, at Γ, is allowed: its Kane energy 2|p|²/m is 7.01 eV, as a mean over polarisations. That is summed over the 2 transitions within about 0.03 eV of the lowest. Another strong transition lies only 0.14 eV higher, and isn't counted.", "Some polarisation reaches 1 per μm at 2.72 eV, and at 2.86 eV all of them do, a spread of 0.14 eV. The first polarisation lies at 43° from c and the last at 56° from c, 90° apart.", "Up to 10 eV, the mean ε₂, smoothed, has peaks of 6.2 at 4.2 eV and 11 at 6.6 eV.", "The mean index rises by 0.1641 from 656 to 486 nm, for an Abbe number of 10.3, which doesn't count, since the crystal absorbs at or near those wavelengths.", "Sunlight (AM1.5G) offers 4.0 mA/cm² above the band gap of 2.70 eV, of which a film 500 nm thick on a mirror, with no reflection at its front, absorbs 3.5. With only the radiative loss of a perfect absorber with that gap, a film's efficiency would be 7.8%.", "Spin–orbit coupling, which is left out, narrows the least direct gap by 0.12 eV, and may move the onsets by as much."]}, "run_times": {"this_property": ["HSE06 single point (7 atoms, 64 k-points): 18 s on 16 vCPUs (AMD EPYC).", "r²SCAN single point with independent-particle optics, 2 runs (7 atoms, 120 k-points): 29 s (1 k-point for the optics, 13 empty bands) and 10 min (31 empty bands) on 4 vCPUs (AMD EPYC).", "Together these used 47 vCPU-minutes."]}}